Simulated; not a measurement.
{"material": "amorphous In₃₇Ga₃₅Sn₂₈ oxide", "family": "amorphous oxide semiconductors", "design": {"base": "In", "second": "Ga", "second_percent": 35, "third": "Sn", "third_percent": 28, "fourth": null, "fourth_percent": 0}, "nominal_atomic_percent": {"Ga": 13.26, "In": 14.02, "O": 62.12, "Sn": 10.61}, "method": "One cell of this glass, which learned potentials quenched from the melt and DFT then relaxed. One cell's values scatter about the glass's. Springs kept the hot anions from pairing. So fast a quench leaves more disorder than a real glass has, and the composition may really crystallise or unmix. VASP then calculated the cells in r²SCAN+rVV10 at one k-point, without spin. A cell counts as relaxed if no force is over 0.15 eV/Å. A learned potential proposes how the ions follow a strain or a field, and directions in which it slides are pinned. That can leave one cell's modulus a fifth too high. The moduli are Voigt's averages, an upper bound. Neighbours are counted within 1.32 times the cation's usual distance to its three nearest anions, and their means are over the cations. The mean bond length averages each kind of bond's median. The formation energy is from the elements' crystals and molecules, whose runs had their own cutoff and k-meshes, with no correction. The electrons' responses are plain r²SCAN's. The spectrum is of independent electrons on a finer mesh, with the empty bands raised by HSE06's shift. Tauc's line is fitted where α is 30,000 to 200,000 per cm, and no gap is given where it ends well below the cells' lowest transitions. The index is at 633 nm, from ε∞ in a finite field, with that spectrum's dispersion.", "check_against_measurements": {"summary": "Against measurements on dense films and bulk glasses of oxides and oxynitrides, this method's mean error, and its root-mean-square error in a change, were: density 1% low and 5% (45 cases); Young's modulus 18% low and 21% (29 cases); index 1% high and 3% (34 cases); dielectric constant κ 3% low and 37% (76 cases); Tauc gap 13% low and 23% (31 cases, and 1 with no value). Over amorphous materials of all sorts, they were 1% high and 2% for 50 bond lengths, and 1% high and 13% for 53 coordination numbers. No formation energy or thermal conductivity was compared.", "properties": {"density": {"bar": "met", "least_change_taken_as_resolved": "12%"}, "Young's modulus": {"bar": "missed, with an error in a change of 21% (23% among films), against a bar of 11% and 64% for predicting no change", "least_change_taken_as_resolved": "26%"}, "refractive index": {"bar": "missed, with an error in a change of 4.1% among films, against a bar of 3.5% and 19% for predicting no change", "least_change_taken_as_resolved": "7%"}, "dielectric constant κ": {"bar": "missed, with an error in a change of 37% (45% among films), against a bar of 15% and 90% for predicting no change", "least_change_taken_as_resolved": "57%"}, "mean bond length": {"bar": "missed, with an error in a change of 2.7% among films, against a bar of 2% and 22% for predicting no change", "least_change_taken_as_resolved": "4%"}, "mean coordination number": {"bar": "missed, with an error in a change of 13% (15% among films), against a bar of 10% and 69% for predicting no change", "least_change_taken_as_resolved": "17%"}}}, "atoms_in_the_cell": {"Ga": 14, "In": 14, "O": 64, "Sn": 11}, "density_g_per_cm3": 6.313, "youngs_modulus_gpa": 111.817, "mean_coordination": 5.333, "mean_bond_length_angstrom": 2.036, "formation_energy_ev_per_atom": -1.833, "bulk_modulus_gpa": 114.187, "shear_modulus_gpa": 41.823, "failures": [], "structure_from_the_learned_potential": {"cubic_cell_side_angstrom": 10.902, "positions_angstrom": {"Ga": [[10.136, 6.107, 8.523], [6.004, 10.727, 4.155], [5.005, 0.932, 0.081], [6.207, 9.382, 1.189], [1.719, 6.675, 6.952], [8.637, 7.157, 5.809], [0.485, 8.406, 4.403], [7.809, 4.335, 7.839], [7.7, 1.612, 5.752], [1.279, 9.466, 10.544], [2.581, 6.029, 9.766], [1.341, 3.544, 8.424], [0.097, 1.471, 0.454], [8.106, 6.351, 10.795]], "In": [[2.205, 0.64, 2.502], [4.296, 8.562, 9.263], [4.805, 2.781, 2.794], [0.265, 6.443, 1.406], [0.021, 0.539, 5.314], [10.555, 9.395, 7.585], [7.898, 5.003, 2.877], [2.499, 0.79, 8.455], [9.017, 9.002, 2.873], [2.906, 8.115, 2.027], [7.866, 1.184, 2.021], [4.943, 3.364, 8.449], [2.623, 3.378, 0.348], [9.661, 1.373, 8.398]], "O": [[9.167, 5.819, 1.313], [8.216, 10.435, 9.013], [3.262, 3.619, 4.153], [9.437, 1.926, 10.364], [4.968, 3.057, 6.356], [0.089, 7.431, 7.426], [3.704, 1.548, 1.319], [4.921, 9.221, 4.886], [2.922, 7.099, 8.291], [6.451, 6.347, 2.489], [2.598, 9.811, 9.303], [2.414, 2.592, 7.241], [9.74, 7.507, 4.41], [6.416, 0.333, 6.248], [0.488, 0.444, 7.644], [7.198, 8.025, 0.147], [2.594, 9.666, 3.348], [4.984, 8.245, 2.086], [9.141, 5.638, 6.902], [0.946, 5.354, 8.5], [3.472, 6.133, 2.407], [9.473, 4.585, 4.048], [10.698, 2.525, 4.754], [6.519, 1.974, 0.562], [8.114, 10.172, 1.184], [6.724, 5.099, 0.043], [9.996, 1.351, 2.14], [4.284, 1.605, 9.404], [7.555, 1.028, 4.046], [1.942, 0.998, 4.537], [5.195, 10.019, 10.653], [4.482, 3.999, 1.13], [10.049, 8.358, 1.184], [1.556, 5.244, 0.193], [10.605, 9.742, 9.66], [9.196, 7.293, 9.579], [10.559, 10.017, 3.763], [0.963, 9.548, 5.862], [5.909, 10.9, 2.255], [1.243, 7.281, 3.133], [6.138, 5.081, 7.524], [7.178, 9.004, 3.827], [10.509, 3.22, 7.619], [5.699, 8.584, 7.821], [9.096, 0.647, 6.513], [0.857, 4.793, 2.8], [8.834, 4.78, 9.401], [4.629, 1.205, 4.171], [4.486, 6.105, 4.863], [1.187, 5.218, 5.732], [1.211, 2.484, 1.657], [3.224, 4.249, 9.301], [8.613, 8.704, 6.814], [8.07, 3.369, 6.203], [7.105, 6.394, 5.089], [8.507, 3.333, 1.722], [1.309, 2.229, 9.834], [4.209, 6.826, 10.532], [2.366, 7.584, 5.408], [7.075, 2.873, 8.836], [1.157, 10.872, 0.794], [3.453, 0.164, 6.608], [1.766, 7.872, 0.327], [6.33, 3.84, 3.82]], "Sn": [[2.377, 5.5, 4.004], [5.081, 5.89, 1.12], [5.722, 7.568, 3.98], [10.203, 4.134, 5.851], [3.376, 2.037, 5.545], [7.844, 3.317, 10.662], [8.9, 9.122, 10.536], [7.093, 9.851, 7.473], [10.539, 3.203, 2.842], [2.999, 9.581, 5.357], [5.8, 4.744, 5.549]]}}, "structure_relaxed_by_dft": {"cubic_cell_side_angstrom": 10.893, "positions_angstrom": {"Ga": [[10.131, 6.118, 8.512], [5.997, 10.688, 4.14], [4.997, 0.925, 0.081], [6.204, 9.367, 1.183], [1.733, 6.675, 6.951], [8.639, 7.164, 5.793], [0.484, 8.422, 4.366], [7.817, 4.342, 7.838], [7.633, 1.639, 5.745], [1.276, 9.454, 10.538], [2.564, 6.036, 9.788], [1.325, 3.547, 8.416], [0.089, 1.461, 0.463], [8.101, 6.337, 10.762]], "In": [[2.189, 0.639, 2.525], [4.292, 8.55, 9.253], [4.818, 2.742, 2.784], [0.267, 6.426, 1.429], [10.89, 0.547, 5.317], [10.549, 9.387, 7.581], [7.898, 5.007, 2.866], [2.491, 0.796, 8.445], [9.003, 9.005, 2.862], [2.909, 8.119, 2.012], [7.863, 1.192, 2.028], [4.946, 3.375, 8.447], [2.623, 3.358, 0.338], [9.634, 1.378, 8.393]], "O": [[9.158, 5.827, 1.308], [8.195, 10.431, 9.01], [3.266, 3.592, 4.142], [9.43, 1.93, 10.36], [4.975, 3.028, 6.357], [0.089, 7.428, 7.393], [3.68, 1.529, 1.311], [4.926, 9.182, 4.9], [2.919, 7.116, 8.304], [6.452, 6.346, 2.472], [2.591, 9.808, 9.287], [2.402, 2.599, 7.229], [9.732, 7.504, 4.38], [6.371, 0.329, 6.247], [0.471, 0.453, 7.613], [7.195, 8.013, 0.147], [2.6, 9.657, 3.366], [4.98, 8.257, 2.106], [9.133, 5.638, 6.895], [0.947, 5.364, 8.507], [3.495, 6.145, 2.425], [9.473, 4.601, 4.038], [10.675, 2.534, 4.759], [6.507, 1.982, 0.564], [8.114, 10.176, 1.178], [6.71, 5.076, 0.038], [9.986, 1.347, 2.164], [4.283, 1.616, 9.389], [7.546, 1.006, 4.046], [1.914, 1.021, 4.542], [5.187, 10.001, 10.627], [4.468, 3.983, 1.141], [10.059, 8.358, 1.18], [1.54, 5.218, 0.219], [10.592, 9.766, 9.655], [9.189, 7.316, 9.552], [10.539, 10.037, 3.752], [0.974, 9.518, 5.849], [5.901, 0.014, 2.233], [1.259, 7.289, 3.122], [6.127, 5.078, 7.548], [7.165, 8.98, 3.818], [10.46, 3.241, 7.611], [5.712, 8.555, 7.823], [9.052, 0.697, 6.506], [0.885, 4.788, 2.837], [8.83, 4.798, 9.416], [4.61, 1.174, 4.166], [4.511, 6.033, 4.864], [1.2, 5.209, 5.739], [1.206, 2.489, 1.656], [3.22, 4.255, 9.299], [8.612, 8.725, 6.787], [7.965, 3.425, 6.148], [7.11, 6.378, 5.083], [8.511, 3.338, 1.71], [1.292, 2.217, 9.818], [4.21, 6.825, 10.541], [2.423, 7.54, 5.41], [7.11, 2.843, 8.814], [1.158, 10.852, 0.815], [3.439, 0.154, 6.608], [1.773, 7.841, 0.301], [6.337, 3.82, 3.787]], "Sn": [[2.422, 5.488, 4.022], [5.075, 5.863, 1.121], [5.71, 7.532, 3.981], [10.223, 4.162, 5.835], [3.375, 2.027, 5.54], [7.84, 3.309, 10.652], [8.894, 9.121, 10.529], [7.08, 9.847, 7.463], [10.542, 3.207, 2.846], [3.01, 9.546, 5.368], [5.864, 4.695, 5.554]]}}, "run_times": ["melt and quench on the learned potential PET-MAD-S 1.6 (with VASP's single points, to correct its pressure), 6 runs (100 to 103 atoms): 3,680 to 6,750 s each on 16 vCPUs (AMD EPYC, Intel Xeon).", "r²SCAN+rVV10 relaxation in VASP, 6 runs (100 to 103 atoms): 1,181 to 5,131 s each on 16 vCPUs (AMD EPYC, Intel Xeon).", "r²SCAN response to a field in VASP, 4 runs (100 to 103 atoms): 1,155 to 4,286 s each on 16 vCPUs (AMD EPYC, Intel Xeon).", "r²SCAN+rVV10 force constants in VASP, 4 runs (100 to 103 atoms): 1,511 to 2,379 s each on 16 vCPUs (AMD EPYC, Intel Xeon).", "r²SCAN+rVV10 elastic constants in VASP, 6 runs (100 to 103 atoms): 2,961 to 4,410 s each on 16 vCPUs (AMD EPYC).", "HSE06 levels in VASP, 4 runs (100 to 103 atoms): 243 to 435 s each on 16 vCPUs (AMD EPYC, Intel Xeon).", "r²SCAN optical spectrum in VASP, 4 runs (100 to 103 atoms): 1,439 to 2,312 s each on 16 vCPUs (AMD EPYC, Intel Xeon)."]}